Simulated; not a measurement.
{"formula": "BaCaVO(PO4)2", "space_group": "P2_1/c", "property": "phonon spectrum", "method": {"name": "harmonic phonons by finite displacements in r²SCAN+U", "program": "The DFT code for the forces and phonopy 4.13 for the interpolation, with our own scripts for the force constants and sums", "known_error": "In our tests of r²SCAN on magnetic insulators, mostly with a U, the highest optical frequency at Γ, without any longitudinal shift, was typically 1% from the measured one and at worst 35% (17 crystals), and the entropy, which lacks the spins' part, up to 22% too low (4)."}, "notes": ["The force constants are from frozen waves at 8 distinct wavevectors, on a superlattice that is at least 14 Å across.", "The LO–TO splitting is from Born charges and ε∞ found by perturbation theory with PBEsol+U, on the crystal as relaxed in PBEsol+U, with a U of 2.4 eV on V, so the longitudinal modes and the highest frequency are less sure than the rest.", "The optical frequencies at Γ are without the shift of the longitudinal modes.", "The sums over the modes are given whether or not the crystal survives to each temperature, and leave out anharmonicity, thermal expansion and the spins' part.", "An instability between the calculated wavevectors could be missed, as could a weak one to a uniform strain.", "The Debye temperature is that of a Debye spectrum with the same mean frequency, and can lie far from the usual one, which rests on the sound waves.", "The dispersion's lines are in the reciprocal axes of the conventional cell, and run from Γ up to the wave that doubles the primitive cell. A point with * is interpolated, which is least sure for the lowest branches, and can make a real mode imaginary. At ζ = 0 the longitudinal modes have their shift for that direction. Only the lowest and the highest modes are listed, and … stands for the rest.", "Wavevectors q are in the reciprocal axes of the conventional cell.", "The remaining notes are on the crystal's structure and ground state.", "r²SCAN+U can choose the wrong magnetic order, or give one to a crystal that really has none.", "A U can give moments to a compound with one d electron that really has none, as it does the metal SrVO₃, and VO₂, whose ions really pair."], "caution": "The crystal's structure or ground state is in some doubt; see the notes after the results.", "values": {"has_imaginary_modes": false, "highest_frequency_cm-1": 1190, "optical_frequencies_at_gamma_cm-1": [58, 63, 66, 69, 71, 76, 78, 84, 84, 85, 91, 95, 99, 104, 106, 107, 112, 112, 119, 121, 124, 128, 131, 137, 138, 138, 139, 144, 148, 150, 153, 158, 162, 163, 167, 168, 178, 178, 183, 187, 188, 189, 192, 195, 195, 201, 202, 203, 204, 213, 219, 220, 222, 225, 228, 231, 234, 237, 242, 244, 245, 253, 254, 256, 263, 265, 267, 268, 271, 271, 277, 284, 286, 287, 294, 296, 302, 308, 314, 336, 340, 343, 344, 365, 367, 382, 402, 402, 406, 406, 418, 423, 424, 429, 431, 433, 440, 442, 449, 478, 478, 482, 486, 507, 508, 524, 524, 533, 533, 555, 560, 569, 569, 573, 576, 577, 580, 602, 604, 607, 614, 614, 615, 616, 621, 622, 625, 628, 633, 896, 897, 907, 908, 922, 924, 932, 943, 956, 956, 959, 959, 961, 967, 968, 985, 989, 997, 1002, 1011, 1029, 1034, 1043, 1049, 1059, 1081, 1083, 1099, 1100, 1106, 1107, 1107, 1148, 1150, 1166, 1167], "highest_longitudinal_frequency_at_gamma_cm-1": 1189, "frequencies_at_zone_boundary_cm-1": {"q = (0, 0, 1/2)": [36, 36, 43, 43, 60, 60, 70, 70, 75, 75, 82, 82, 88, 88, 96, 96, 106, 106, 110, 110, 118, 118, 122, 122, 131, 131, 135, 135, 140, 140, 146, 146, 153, 153, 157, 157, 167, 167, 178, 178, 183, 183, 188, 188, 193, 193, 195, 195, 199, 199, 205, 205, 214, 214, 227, 227, 231, 231, 231, 231, 234, 234, 246, 246, 249, 249, 263, 263, 265, 265, 274, 274, 279, 279, 281, 281, 289, 289, 300, 300, 311, 311, 342, 342, 349, 349, 364, 364, 395, 395, 406, 406, 418, 418, 425, 425, 432, 432, 440, 440, 443, 443, 478, 478, 484, 484, 510, 510, 524, 524, 533, 533, 558, 558, 569, 569, 576, 576, 579, 579, 602, 602, 610, 610, 614, 614, 622, 622, 628, 628, 632, 632, 896, 896, 911, 911, 923, 923, 938, 938, 957, 957, 960, 960, 967, 967, 986, 986, 998, 998, 1010, 1010, 1029, 1029, 1052, 1052, 1082, 1082, 1098, 1098, 1107, 1107, 1109, 1109, 1149, 1149, 1167, 1167], "q = (0, 1/2, 0)": [54, 54, 59, 59, 70, 70, 76, 76, 87, 87, 87, 87, 94, 94, 96, 96, 104, 104, 108, 108, 113, 113, 122, 122, 123, 123, 132, 132, 136, 136, 154, 154, 159, 159, 168, 168, 170, 170, 176, 176, 182, 182, 186, 186, 191, 191, 196, 196, 203, 203, 207, 207, 215, 215, 226, 226, 229, 229, 231, 231, 237, 237, 244, 244, 247, 247, 252, 252, 264, 264, 270, 270, 275, 275, 279, 279, 288, 288, 297, 297, 323, 323, 331, 331, 357, 357, 361, 361, 388, 388, 404, 404, 413, 413, 424, 424, 427, 427, 442, 442, 456, 456, 461, 461, 488, 488, 504, 504, 533, 533, 550, 550, 553, 553, 569, 569, 572, 572, 579, 579, 606, 606, 608, 608, 612, 612, 617, 617, 628, 628, 643, 643, 897, 897, 906, 906, 930, 930, 940, 940, 959, 959, 961, 961, 962, 962, 979, 979, 987, 987, 1000, 1000, 1033, 1033, 1040, 1040, 1052, 1052, 1087, 1087, 1105, 1105, 1122, 1122, 1167, 1167, 1189, 1189], "q = (1/2, 0, 0)": [55, 59, 59, 63, 64, 66, 71, 74, 76, 79, 84, 87, 88, 92, 100, 102, 102, 105, 108, 112, 118, 121, 125, 125, 126, 132, 136, 138, 141, 145, 146, 150, 151, 157, 160, 162, 163, 168, 172, 172, 174, 175, 184, 188, 189, 192, 192, 196, 199, 200, 201, 209, 215, 217, 220, 220, 221, 226, 226, 231, 231, 232, 246, 251, 255, 256, 260, 264, 267, 267, 268, 274, 278, 280, 281, 282, 288, 288, 293, 301, 309, 324, 336, 340, 347, 354, 362, 373, 385, 394, 405, 407, 409, 422, 422, 424, 429, 432, 433, 441, 441, 446, 477, 481, 484, 485, 503, 510, 524, 526, 532, 539, 560, 561, 566, 566, 578, 579, 580, 582, 600, 604, 606, 611, 612, 617, 618, 621, 622, 627, 628, 637, 900, 902, 902, 905, 920, 925, 937, 951, 956, 957, 965, 966, 969, 969, 976, 986, 992, 1000, 1003, 1012, 1029, 1048, 1053, 1054, 1056, 1060, 1092, 1097, 1106, 1107, 1112, 1114, 1148, 1150, 1171, 1176], "q = (1/2, 0, 1/2)": [56, 56, 61, 61, 69, 69, 73, 73, 78, 78, 89, 89, 92, 92, 99, 99, 101, 101, 110, 110, 115, 115, 121, 121, 128, 128, 139, 139, 142, 142, 147, 147, 151, 151, 163, 163, 170, 170, 174, 174, 178, 178, 184, 184, 189, 189, 196, 196, 199, 199, 207, 207, 213, 213, 220, 220, 223, 223, 232, 232, 235, 235, 246, 246, 250, 250, 263, 263, 267, 267, 275, 275, 280, 280, 283, 283, 287, 287, 295, 295, 312, 312, 342, 342, 352, 352, 366, 366, 391, 391, 405, 405, 412, 412, 426, 426, 429, 429, 435, 435, 443, 443, 479, 479, 484, 484, 507, 507, 525, 525, 535, 535, 561, 561, 566, 566, 576, 576, 582, 582, 601, 601, 610, 610, 615, 615, 618, 618, 625, 625, 634, 634, 900, 900, 905, 905, 922, 922, 942, 942, 957, 957, 965, 965, 968, 968, 983, 983, 997, 997, 1009, 1009, 1035, 1035, 1054, 1054, 1059, 1059, 1095, 1095, 1106, 1106, 1113, 1113, 1149, 1149, 1173, 1173], "q = (0, 1/2, 1/2)": [57, 57, 57, 57, 70, 70, 71, 71, 84, 84, 91, 91, 91, 91, 96, 96, 106, 106, 106, 106, 115, 115, 121, 121, 129, 129, 130, 130, 143, 143, 152, 152, 158, 158, 167, 167, 172, 172, 174, 174, 180, 180, 184, 184, 189, 189, 193, 193, 207, 207, 208, 208, 218, 218, 227, 227, 228, 228, 232, 232, 237, 237, 242, 242, 250, 250, 253, 253, 258, 258, 271, 271, 274, 274, 280, 280, 289, 289, 297, 297, 321, 321, 340, 340, 347, 347, 363, 363, 393, 393, 403, 403, 410, 410, 423, 423, 430, 430, 440, 440, 455, 455, 460, 460, 490, 490, 503, 503, 533, 533, 550, 550, 553, 553, 569, 569, 572, 572, 580, 580, 605, 605, 607, 607, 613, 613, 617, 617, 630, 630, 641, 641, 897, 897, 905, 905, 930, 930, 942, 942, 959, 959, 960, 960, 965, 965, 974, 974, 991, 991, 998, 998, 1033, 1033, 1040, 1040, 1053, 1053, 1087, 1087, 1106, 1106, 1122, 1122, 1169, 1169, 1187, 1187], "q = (1/2, 1/2, 0)": [59, 59, 72, 72, 79, 79, 82, 82, 89, 89, 92, 92, 97, 97, 102, 102, 104, 104, 106, 106, 118, 118, 122, 122, 124, 124, 135, 135, 138, 138, 145, 145, 153, 153, 166, 166, 168, 168, 176, 176, 180, 180, 183, 183, 189, 189, 196, 196, 201, 201, 202, 202, 220, 220, 223, 223, 227, 227, 231, 231, 240, 240, 245, 245, 250, 250, 254, 254, 258, 258, 269, 269, 272, 272, 282, 282, 289, 289, 294, 294, 324, 324, 337, 337, 357, 357, 364, 364, 386, 386, 406, 406, 408, 408, 424, 424, 429, 429, 432, 432, 456, 456, 458, 458, 490, 490, 501, 501, 536, 536, 549, 549, 551, 551, 566, 566, 576, 576, 579, 579, 604, 604, 607, 607, 612, 612, 614, 614, 630, 630, 640, 640, 902, 902, 905, 905, 932, 932, 945, 945, 956, 956, 961, 961, 967, 967, 980, 980, 993, 993, 995, 995, 1037, 1037, 1038, 1038, 1058, 1058, 1080, 1080, 1108, 1108, 1116, 1116, 1165, 1165, 1185, 1185], "q = (1/2, 1/2, 1/2)": [60, 60, 70, 70, 81, 81, 84, 84, 86, 86, 91, 91, 94, 94, 104, 104, 105, 105, 109, 109, 118, 118, 120, 120, 129, 129, 132, 132, 141, 141, 142, 142, 158, 158, 159, 159, 168, 168, 171, 171, 182, 182, 184, 184, 191, 191, 192, 192, 203, 203, 203, 203, 220, 220, 225, 225, 226, 226, 232, 232, 236, 236, 242, 242, 252, 252, 254, 254, 264, 264, 268, 268, 271, 271, 280, 280, 290, 290, 293, 293, 320, 320, 349, 349, 351, 351, 362, 362, 388, 388, 400, 400, 414, 414, 423, 423, 431, 431, 431, 431, 456, 456, 458, 458, 489, 489, 501, 501, 536, 536, 549, 549, 550, 550, 566, 566, 577, 577, 578, 578, 606, 606, 606, 606, 612, 612, 613, 613, 631, 631, 639, 639, 903, 903, 904, 904, 934, 934, 942, 942, 956, 956, 960, 960, 971, 971, 979, 979, 993, 993, 994, 994, 1038, 1038, 1038, 1038, 1056, 1056, 1081, 1081, 1108, 1108, 1116, 1116, 1166, 1166, 1184, 1184]}, "dispersion_cm-1": {"(ζ, 0, 0)": {"ζ = 0": [0, 0, 0, 61, 63, 66, 69, 71, 76, 79, 83, 84, 85, 91, 95, 99, 106, "…", 1113, 1148, 1150, 1167, 1175], "ζ = 1/4*": [34, 38, 56, 63, 68, 70, 72, 72, 73, 79, 82, 83, 85, 93, 96, "…", 1114, 1148, 1150, 1169, 1175], "ζ = 1/2": [55, 59, 59, 63, 64, 66, 71, 74, 76, 79, 84, 87, 88, 92, 100, "…", 1114, 1148, 1150, 1171, 1176]}, "(0, ζ, 0)": {"ζ = 0": [0, 0, 0, 58, 63, 66, 69, 71, 76, 78, 84, 85, 91, 93, 95, 99, 104, "…", 1115, 1150, 1166, 1167, 1189], "ζ = 1/4*": [30, 43, 60, 61, 63, 68, 71, 72, 74, 81, 84, 86, 86, 96, 98, "…", 1117, 1117, 1159, 1165, 1179, 1190], "ζ = 1/2": [54, 54, 59, 59, 70, 70, 76, 76, 87, 87, 87, 87, 94, 94, 95, 95, 103, 103, 108, 108, 113, 113, 122, 122, 123, 123, 132, 132, 136, 136, "…", 1087, 1087, 1105, 1105, 1122, 1122, 1167, 1167, 1189, 1189]}, "(0, 0, ζ)": {"ζ = 0": [0, 0, 0, 63, 64, 66, 69, 71, 76, 78, 83, 84, 85, 91, 95, 99, 105, "…", 1107, 1148, 1150, 1167, 1167], "ζ = 1/4*": [19, 22, 33, 53, 60, 67, 68, 70, 73, 81, 82, 84, 88, 92, 95, "…", 1109, 1149, 1150, 1167, 1167], "ζ = 1/2": [36, 36, 43, 43, 60, 60, 70, 70, 75, 75, 82, 82, 88, 88, 96, 96, 106, 106, 110, 110, 118, 118, 122, 122, 131, 131, 135, 135, 140, 140, "…", 1098, 1098, 1107, 1107, 1109, 1109, 1149, 1149, 1167, 1167]}}, "density_of_states": {"bin_width_cm-1": 100, "percent_of_modes": [9, 19, 19, 6, 10, 8, 7, 0, 1, 10, 6, 5]}, "mean_frequency_cm-1": 454, "mean_frequency_by_element_cm-1": {"Ba": 88, "Ca": 215, "V": 350, "P": 637, "O": 493}, "debye_temperature_of_the_mean_frequency_K": 872, "widest_gap_cm-1": 253, "branch_groups": [{"branches": 88, "range_cm-1": [0, 374], "kinetic_energy_percent": {"O": 55, "Ba": 14, "Ca": 13}}, {"branches": 18, "range_cm-1": [382, 490], "kinetic_energy_percent": {"O": 83, "V": 11}}, {"branches": 2, "range_cm-1": [501, 511], "kinetic_energy_percent": {"O": 90}}, {"branches": 12, "range_cm-1": [523, 583], "kinetic_energy_percent": {"O": 76, "P": 22}}, {"branches": 12, "range_cm-1": [600, 643], "kinetic_energy_percent": {"O": 74, "P": 22}}, {"branches": 32, "range_cm-1": [896, 1122], "kinetic_energy_percent": {"O": 72, "P": 25}}, {"branches": 4, "range_cm-1": [1148, 1190], "kinetic_energy_percent": {"O": 56, "P": 44}}], "zero_point_energy_meV_per_atom": 84.5, "vibrational_free_energy_meV_per_atom": {"50 K": 84, "100 K": 83, "200 K": 73, "298 K": 58, "600 K": -23, "1000 K": -183}, "vibrational_entropy_J_per_K_mol_atoms": {"50 K": 1.5, "100 K": 5.1, "200 K": 12.4, "298 K": 18.5, "600 K": 32.3, "1000 K": 44.0}, "isochoric_heat_capacity_J_per_K_mol_atoms": {"50 K": 3.1, "100 K": 7.7, "200 K": 13.5, "298 K": 17.0, "600 K": 21.9, "1000 K": 23.7}, "isochoric_specific_heat_at_298_K_J_per_g_K": 0.548, "mean_on_site_force_constant_N_per_m": {"Ba": 77, "Ca": 124, "V": 532, "P": 1004, "O": 327}, "rms_displacement_along_one_axis_at_298_K_Å": {"Ba": 0.097, "Ca": 0.085, "V": 0.073, "P": 0.076, "O": 0.101}, "rms_displacement_along_one_axis_at_0_K_Å": {"Ba": 0.04, "Ca": 0.048, "V": 0.039, "P": 0.041, "O": 0.06}, "rms_displacement_by_axis_at_298_K_Å": {"Ba": {"a": 0.1, "b": 0.089, "c": 0.1}, "Ca": {"a": 0.087, "b": 0.081, "c": 0.089}, "V": {"a": 0.071, "b": 0.069, "c": 0.081}, "P": {"a": 0.08, "b": 0.072, "c": 0.079}, "O": {"a": 0.103, "b": 0.098, "c": 0.103}}}, "structure": {"cell": {"a": 7.307, "b": 7.053, "c": 14.474, "beta": 101.62}, "sites": [["Ba", "4e", 0.1211, 0.2347, 0.0718], ["Ca", "4e", 0.3114, 0.0193, 0.8395], ["V", "4e", 0.3456, 0.5155, 0.8323], ["P", "4e", 0.038, 0.7235, 0.1994], ["P", "4e", 0.3779, 0.7241, 0.9989], ["O", "4e", 0.0033, 0.6179, 0.6268], ["O", "4e", 0.1359, 0.5482, 0.1744], ["O", "4e", 0.1522, 0.7141, 0.7979], ["O", "4e", 0.1615, 0.1793, 0.2806], ["O", "4e", 0.2387, 0.5599, 0.9753], ["O", "4e", 0.2837, 0.5827, 0.4956], ["O", "4e", 0.4536, 0.5301, 0.7457], ["O", "4e", 0.4785, 0.201, 0.4076], ["O", "4e", 0.4868, 0.7208, 0.915]], "relaxed_in": "r²SCAN+U (U = 1 eV on V)", "starting_structure": "a measured one from the Crystallography Open Database"}, "ground_state": {"method": "r²SCAN+U", "program": "dft", "energy_above_hull_meV_per_atom": 0, "magnetic_order": "ferromagnetic", "kind_of_order_is_decided_in_this_method": false}, "notes_on_the_results": {"notes": ["The zone's boundary is listed only where a wave doubles the cell. The softest mode there has 36% of its kinetic energy on Ba, 31% on O, 13% on P and 11% on V, and moves the atoms mostly along a.", "The forces are those of its calculated ferromagnetic order at 0 K.", "The remaining notes are on the crystal's structure and ground state.", "The magnetic order is undecided, since the lowest states are too close to rank with confidence."]}, "run_times": {"this_property": ["r²SCAN+U single point, 384 runs (spin-polarised): from 1.8 min (56 atoms, 64 k-points) to 16 min (112 atoms, 32 k-points) on 16 vCPUs (Intel Xeon), summing to 44 h.", "PBEsol+U single point, 3 runs (56 atoms, spin-polarised): from 18 s (18 k-points) to 53 s (60 k-points) on 16 vCPUs (Intel Xeon), summing to 95 s.", "PBEsol+U search for the lowest filling of the orbitals (56 atoms, 4 k-points, spin-polarised, light settings): 54 s on 4 vCPUs (AMD EPYC).", "PBEsol+U relaxation (56 atoms, 18 k-points, spin-polarised, 6 steps): 38 s on 16 vCPUs (Intel Xeon).", "PBEsol+U single point with band energies, 3 runs (56 atoms, 60 k-points, spin-polarised): from 80 s (bands at 8 k-points) to 1.8 min (bands at 60 k-points) on 16 vCPUs (Intel Xeon), summing to 4.7 min.", "PBEsol+U DFPT permittivity and Born charges with their ground state (56 atoms, 24 k-points, further k-points of its own for the field's response, spin-polarised): 3.4 min on 16 vCPUs (Intel Xeon).", "phonopy, phonon spectrum and thermal properties from given force constants (56 atoms): 21 s on 4 vCPUs (AMD EPYC).", "phonopy, phonon density of states from given force constants (56 atoms): 7 s on 4 vCPUs (AMD EPYC).", "phonopy, phonon dispersion from given force constants (56 atoms): 2 s on 4 vCPUs (AMD EPYC).", "Together these used 702 vCPU-hours."]}}